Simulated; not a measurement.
{"fragment": "Al(CH3O)I2", "formula": "AlCH3OI2", "face": "D0₂₃-ZrAl₃(110)", "about": "Part of a network of reactions for the thermal atomic layer deposition of ZrAl3 on itself. The slab was cut from the crystal at rev-vdW-DF2's lattice (a = 4.007, c = 17.296 Å), and is 8.6 Å thick, with its lowest 57% of atoms held and Al outermost. In rev-vdW-DF2 it had the lowest surface energy of 26 endings of 5 low-index faces that aren't polar, each in its smallest cell, at chemical potentials midway between those of the film's equilibria with its two neighbouring solids. In rev-vdW-DF2's tests of this slab with Cl, CO and an adatom, a finer k-mesh than the energies' moved an energy of adsorption by up to 0.03 eV (1.9%), a wider cell (where the site was the same) by 0.01 eV (0.7%), and more held layers by 0.05 eV (3.6%), where the percentages are of those energies' mean size. The film is taken to be this form of the crystal, though it may grow in another, or be amorphous.", "method": "Plane-wave PAW DFT. rev-vdW-DF2 made the structures and vibrations, from starts that learned potentials proposed, and r²SCAN+rVV10, optB88-vdW and RPBE are single points on those structures. optB88-vdW is close kin to rev-vdW-DF2, so their agreement shows little, and RPBE has no dispersion, so it binds large fragments too weakly. A star marks what is adsorbed. Each fragment is alone in its cell on a clean face, where a film that grows is crowded and rough. Energies are electronic, with no zero-point energy unless they say so. The slab is Al66Zr18, with its lowest 48 atoms held, in a cell of 1.47 nm² by 25 Å, with a dipole correction. Its k-mesh is 2×2 shifted for structures and 3×3 shifted for energies, which are extrapolated from a Gaussian smearing of 0.2 eV. Each energy had a search for lower electronic states. rev-vdW-DF2's also tested for a magnet, and the other methods have spin only where it found one. Free molecules and solids were relaxed in rev-vdW-DF2 too, in cells and meshes of their own, and each method has one cutoff for them and the slab. Atoms count as bonded within 1.22 times the sum of their covalent radii plus 0.1 Å, and hollows of different stacking aren't told apart. Wavenumbers are with the slab held still, so by the reduced mass the stretch of a bond to one of its atoms is too low, by up to about half where that atom is much the lighter.", "search": "The learned potential PET-MAD relaxed 112 starts, which were made by docking it at random sites. It then tried 96 changes to the lowest. Another learned potential relaxed 144 more starts. DFT relaxed 5 of the proposed structures.", "known_errors": ["Against 9 binding energies of H, O and small molecules on Ru, Rh and Ir, derived from measurements, the mean absolute error was 0.33 eV (29% of the mean size) in rev-vdW-DF2, 0.49 (43%) in r²SCAN+rVV10, 0.33 (29%) in optB88-vdW and 0.29 (25%) in RPBE. In rev-vdW-DF2, all of them were too strong. RPBE's error is mostly that of NH₃ and two alkanes, which it binds too weakly or not at all. In rev-vdW-DF2, 7 differences between them of over 0.2 eV (0.61 on average) were 25% off, and 100% had the right sign. So rev-vdW-DF2 missed our pass mark (0.2 eV and 25%, with differences under 50% off and 85% right in sign). Trends between faces are barely tested. No measured case had a halogen, a precursor or a large ligand, or was on Mo or a compound.", "In all 26 whole reactions that were checked against tabulated enthalpies (of metal halides, carbonyls and RuO₄), all four methods put the way from the gaseous precursor to the film too far uphill, by a mean 1.6 to 1.9 eV a molecule (47% to 57% of the mean size). Their spread doesn't show this error, and how it's shared among the steps is unknown.", "A random 75 early fragments were searched again, about three times as hard and from another seed. In rev-vdW-DF2 that found a state over 0.1 eV lower (3% of a mean formation energy) in 6 of them, by at most 0.8 eV. The larger ones among them had had about 50 to 65 starts on PET-MAD, where later ones have 112."], "first_starts_that_became_something_else_on_PET-MAD": {"Al(CH3O)I* + I*": 12, "Al(CH3O)* + 2 I*": 3, "AlI2* + CH3O*": 1}, "adsorption_energy_eV": {"reaction": "Al(CH3O)I2(g) → Al(CH3O)I2*", "rev-vdW-DF2": -3.06, "r²SCAN+rVV10": -3.2, "optB88-vdW": -3.05, "RPBE": -1.94, "range": "1.26 eV, 45% of their mean size (0.15 eV without RPBE)", "signs": "agree"}, "formation_energy_eV": {"reaction": "Al(solid) + CH4(g) + H2O(g) + 2 HI(g) → Al(CH3O)I2* + 2.5 H2(g)", "rev-vdW-DF2": -4.48, "r²SCAN+rVV10": -4.61, "optB88-vdW": -4.77, "RPBE": -3.08, "range": "1.69 eV, 40% of their mean size (0.29 eV without RPBE)", "signs": "agree"}, "desorption": {"about": "Whole, by detailed balance with an ideal gas, assuming that every collision sticks with no barrier, on 15 sites a nm². It may react sooner. The adsorbate's atoms vibrate harmonically on a rigid slab, with imaginary modes and those under 50 cm⁻¹ raised to that, which understates the entropy of what is loosely bound.", "°C": [200, 300, 400], "rev-vdW-DF2_zero_point_change_on_adsorbing_eV": 0.02, "free_energy_of_adsorption_at_10_Pa_eV": {"rev-vdW-DF2": [-1.6, -1.31, -1.02], "r²SCAN+rVV10": [-1.74, -1.45, -1.16], "optB88-vdW": [-1.59, -1.3, -1.01], "RPBE": [-0.48, -0.19, 0.1]}, "log10_rate_constant_per_s": {"rev-vdW-DF2": [-13.4, -7.9, -4.0], "r²SCAN+rVV10": [-14.9, -9.1, -5.1], "optB88-vdW": [-13.3, -7.8, -4.0], "RPBE": [-1.4, 2.0, 4.3], "range": [13.5, 11.1, 9.4], "range_without_RPBE": [1.6, 1.3, 1.1]}}, "in_rev-vdW-DF2": {"bonded": "Al to 3 Al and 1 Zr; O to 1 Al; I to 1 Al (×2)", "bonds_to_the_slab_Å": {"Al1–Al(s)": [2.8, 2.96, 2.98], "Al1–Zr(s)": [2.82], "O6–Al(s)": [1.88], "I7–Al(s)": [3.09], "I8–Al(s)": [2.85]}, "own_bonds_Å": {"C2–H3": 1.1, "C2–H4": 1.1, "C2–H5": 1.1, "Al1–O6": 1.85, "C2–O6": 1.44, "Al1–I7": 2.66, "Al1–I8": 2.73}, "bader_charge_e": -1.18, "bader_charges_e": {"Al1": 1.19, "C2": 0.46, "H3": 0.02, "H4": 0.03, "H5": 0.03, "O6": -1.48, "I7": -0.7, "I8": -0.72}, "work_function_eV": {"clean": 4.21, "with_it": 4.26}, "d_band_centre_of_the_bonded_atoms_when_clean_eV": 1.24, "largest_move_of_a_slab_atom_Å": 0.18, "wavenumbers_cm-1": "22 33 40 56 57 69 94 100 140 191 198 263 279 404 495 1002 1133 1156 1418 1434 1447 2930 3007 3013", "poses_and_their_eV_above_it_on_the_structures_mesh": [["Al to 3 Al and 1 Zr; O to 1 Al; I to 1 Al (×2)", 0.0], ["Al to 3 Al and 1 Zr; O to 1 Al; I to 1 Al (×2)", 0.07]], "structure_Å": "Al1 0.00 0.00 1.31; C2 -0.21 2.61 2.81; H3 -0.27 3.68 2.53; H4 -1.11 2.33 3.39; H5 0.69 2.43 3.41; O6 -0.15 1.82 1.61; I7 -2.15 -0.69 2.71; I8 2.18 -0.51 2.88; Zr(s) 0.11 -0.35 -1.48; Al(s) 2.58 -0.82 0.08; Al(s) -2.52 0.13 -0.25; Al(s) -0.44 2.34 -0.17"}, "run_times": ["a search for a fragment's poses with the learned potential PET-MAD (92 atoms): 917 s on 16 vCPUs (Intel Xeon).", "relaxations with a learned potential, and not DFT (92 atoms): 27 s on one shared H100.", "rev-vdW-DF2 relaxation of a slab, 6 runs (84 to 92 atoms): 34 to 289 s each on 16 vCPUs (AMD EPYC, Intel Xeon).", "rev-vdW-DF2 single point on a slab, with a search for lower electronic states, 3 runs (84 to 92 atoms): 63 to 272 s each on 16 vCPUs (AMD EPYC, Intel Xeon).", "r²SCAN+rVV10 single point on a slab, with a search for lower electronic states, 2 runs (84 to 92 atoms): 99 to 167 s each on 16 vCPUs (AMD EPYC).", "optB88-vdW single point on a slab, with a search for lower electronic states, 2 runs (84 to 92 atoms): 56 to 62 s each on 16 vCPUs (AMD EPYC).", "RPBE single point on a slab, with a search for lower electronic states, 2 runs (84 to 92 atoms): 31 to 73 s each on 16 vCPUs (AMD EPYC, Intel Xeon).", "rev-vdW-DF2 force constants of an adsorbate by finite differences in the DFT code, 2 runs (92 atoms): 470 to 641 s each on 16 vCPUs (AMD EPYC, Intel Xeon)."]}